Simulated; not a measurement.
{"formula": "Mg17InAl11", "space_group": "Cm", "property": "orbital make-up of the electronic states", "method": {"name": "r²SCAN, with Löwdin's projections of the states", "program": "our DFT code", "known_error": "In our tests on 61 crystals, our DFT code and VASP agreed within 0.05 eV on a centre and 1 point on a share nine times in ten, but another choice of orbitals often changes a share by 10 to 60% of itself, and typically moves a centre by 0.1 eV, or by 0.3 for an early metal's d and 0.7 for a metal's p."}, "notes": ["Our DFT code projects the states on free atoms' orbitals, made orthogonal by Löwdin's method, and our own script averages over energy, so counts and shares are approximate.", "A shell's centre is the mean energy of the middle 80% of its filled states, over all its element's atoms, and its marks are the means around their 10% and 90% points. Its count includes its share of the bonds, so a formally empty shell has one too.", "Energies are from the Fermi level, and states are counted down to −17 eV. A shell may have gaps between its marks, so its centre is a mean and needn't be a level. Weight in a distant band can pull a mark far out, and the centre too.", "Densities of states are of both spins, and are converged to about 5%, except beside narrow peaks and in dips. Those at the Fermi level are averaged over about 0.1 eV, so beside a steep edge they take in its tail.", "These states are calculated without spin–orbit coupling, which would split In 5p."], "caution": "Some of these results are doubtful; see the notes after them.", "structure": {"cell": {"a": 10.503, "b": 14.84, "c": 9.106, "beta": 125.19}, "sites": [["Mg", "2a", 0, 0, 0], ["Mg", "2a", 0.0071, 0, 0.3475], ["Mg", "2a", 0.3121, 0, 0.0591], ["Mg", "2a", 0.3477, 0, 0.6865], ["Mg", "2a", 0.6066, 0, 0.6318], ["Mg", "4b", 0.019, 0.3019, 0.6626], ["Mg", "4b", 0.043, 0.3538, 0.3468], ["Mg", "4b", 0.2019, 0.1998, 0.0297], ["Mg", "4b", 0.3349, 0.3255, 0.3499], ["Mg", "4b", 0.3463, 0.3416, 0.7422], ["Mg", "4b", 0.4441, 0.1597, 0.9438], ["In", "2a", 0.6318, 0, 0.1683], ["Al", "2a", 0.8268, 0, 0.5422], ["Al", "4b", 0.0018, 0.1832, 0.1603], ["Al", "4b", 0.0996, 0.0934, 0.7136], ["Al", "4b", 0.1885, 0.183, 0.5306], ["Al", "4b", 0.2313, 0.4063, 0.9754], ["Al", "4b", 0.2797, 0.0907, 0.3446]], "relaxed_in": "r²SCAN", "starting_structure": "a calculated one from the Materials Project"}, "values": {"filled_shells": {"In 5s": {"electrons_per_atom": 1.4, "centre_eV": -6.08, "lower_mark_eV": -8.8, "upper_mark_eV": -1.6}, "In 5p": {"electrons_per_atom": 3.2, "centre_eV": -3.26, "lower_mark_eV": -6.6, "upper_mark_eV": -0.9}, "Al 3p": {"electrons_per_atom": 3.0, "centre_eV": -3.22, "lower_mark_eV": -6.5, "upper_mark_eV": -0.9}}, "states_at_the_fermi_level_per_eV_per_atom": 0.31, "mean_states_per_eV_per_atom_in_ranges_from_the_fermi_level": {"−1.5 to 0 eV": 0.34, "−0.3 to 0 eV": 0.33, "0 to 0.3 eV": 0.32, "0 to 1.5 eV": 0.41}, "shares_at_the_fermi_level_percent": {"Al 3p": 37, "In 5p": 3, "In 5s": 1, "the rest": 59}, "states_at_the_fermi_level_per_eV_per_atom_of_its_element": {"In 5s": 0.076, "In 5p": 0.31, "Al 3p": 0.31}}, "ground_state": {"method": "r²SCAN", "program": "our DFT code", "energy_above_hull_meV_per_atom": 9, "magnetic_order": "none"}, "notes_on_the_results": {"notes": ["Within 1.5 eV of the Fermi level the density of states, per eV and atom and averaged over about 0.1 eV, is highest (0.47) at +0.55 eV. Within 1.5 eV of the Fermi level it is lowest (0.23) at −0.55 eV.", "The rest of the states lies in shells that aren't named, such as most elements' outer s, or in no orbital, as between the atoms. At the Fermi level it is so large that the named shells are a poor description. Most metals' empty p shells aren't projected on, so their neighbours' counts and shares take in part of that weight."]}, "run_times": {"this_property": ["Our DFT code, r²SCAN single point with density of states (29 atoms, 5×5×5 k-mesh, 9×9×9 k-mesh for the density of states): 3.5 min on 16 vCPUs (AMD EPYC)."]}}